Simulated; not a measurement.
{"step": "Al(CH3CH(CH2)CH3)2* + TiI4* → Al(CH3CH(CH2)CH3)2I* + TiI3*", "abbreviations": {"CH3CH(CH2)CH3": "isobutyl, C4H9"}, "face": "Al₃Ti(110)", "about": "Part of a network of reactions for the thermal atomic layer deposition of Al3Ti on itself. The slab was cut from the crystal at rev-vdW-DF2's lattice (a = 3.833, c = 8.610 Å), and is 8.1 Å thick, with its lowest 57% of atoms held and Al outermost. In rev-vdW-DF2 it had the lowest surface energy of 23 endings of 9 low-index faces that aren't polar, each in its smallest cell, at chemical potentials midway between those of the film's equilibria with its two neighbouring solids. In rev-vdW-DF2's tests of this slab with Cl, CO and an adatom, a finer k-mesh than the energies' moved an energy of adsorption by up to 0.03 eV (1.9%), a wider cell (where the site was the same) by 0.007 eV (0.5%), and more held layers by 0.07 eV (4.5%), where the percentages are of those energies' mean size.", "method": "Plane-wave PAW DFT in our DFT code. rev-vdW-DF2 made the structures and vibrations, from starts that learned potentials proposed, and r²SCAN+rVV10, optB88-vdW and RPBE are single points on those structures. optB88-vdW is close kin to rev-vdW-DF2, so their agreement shows little, and RPBE has no dispersion, so it binds large fragments too weakly. A star marks what is adsorbed. Each fragment is alone in its cell on a clean face, where a film that grows is crowded and rough. Energies are electronic, with no zero-point energy unless they say so. The slab is Al88Ti24, with its lowest 64 atoms held, in a cell of 1.87 nm² by 27.5 Å, with a dipole correction. Its k-mesh is 2×2 shifted for structures and 2×2 shifted for energies, which are extrapolated from a Gaussian smearing of 0.2 eV. Each energy had a search for lower electronic states. rev-vdW-DF2's also tested for a magnet, and the other methods have spin only where it found one. Wavenumbers are with the slab held still, so by the reduced mass the stretch of a bond to one of its atoms is too low, by up to about half where that atom is much the lighter. Reactants and products are each at their lowest found, and apart, from runs that aren't among those timed here. For a metal complex that any cycle doses, a whole silane, H2, O2, O3 and N2O, that is only among the forms in which it lands from the gas. Atoms count as bonded within 1.22 times the sum of their covalent radii plus 0.1 Å, and hollows of different stacking aren't told apart.", "search": "The learned potential PET-MAD began 18 scans and 40 guesses with the bonds half made, and refined the lowest, which it also tried at 24 other places. Another learned potential climbed from 32 copies of the lowest tops. DFT tried 4 of the lowest paths, and a lower one may exist. Moves between sites and conformers are taken to be faster than the step. One calculator jumped between all these structures, which is the likely cause of any warning on its trajectory's energy.", "known_errors": ["Against 15 barriers of small molecules on Ru, Rh, Ir and NiAl, derived from measurements (three are those of functionals that match molecular beams, one of them RPBE), the mean absolute error was 0.41 eV (46% of the mean size) in rev-vdW-DF2, 0.50 (55%) in r²SCAN+rVV10, 0.35 (39%) in optB88-vdW and 0.16 (18%) in RPBE. On average rev-vdW-DF2 put the 7 from the gas 0.56 eV (77%) too low, the 5 splittings on the surface 0.29 eV (31%) too low and the 3 recombinations 0.28 eV (22%) too high. In rev-vdW-DF2, 29 differences between them of over 0.2 eV (0.87 on average) were 58% off, and 86% had the right sign. So rev-vdW-DF2 missed our pass mark (0.2 eV and 25%, with differences under 50% off and 85% right in sign). RPBE met it. Trends between faces are barely tested. No measured case had a halogen, a precursor or a large ligand, or was on Mo or a silicide.", "In all 26 whole reactions that were checked against tabulated enthalpies (of metal halides, carbonyls and RuO₄), all four methods put the way from the gaseous precursor to the film too far uphill, by a mean 1.6 to 1.9 eV a molecule (47% to 57% of the mean size). Their spread doesn't show this error, and how it's shared among the steps is unknown.", "A random 162 steps were searched again on PET-MAD alone, about three times as hard and from another seed. In rev-vdW-DF2 its top was over 0.1 eV lower (about 14% of a typical barrier) in 24, and that much higher in 11. Only 10 of the lower ones were converged saddles that lead to the products, and those were at most 0.5 eV lower.", "As a test of the program alone, VASP made r²SCAN+rVV10 single points on the same structures for 1099 steps of smaller fragments without spin. Its barriers differed from our DFT code's by a mean 0.004 eV (0.6% of their mean size), and by at most 0.03."], "outcome": "The top is a saddle that was converged on DFT's forces, with a negative curvature along its mode. DFT relaxations from its two sides gave the structures before and after it. Those could stop at 0.05 eV/Å, so either may be a shelf and no true minimum.", "top_above_the_reactants_eV": {"r²SCAN+rVV10": 0.67, "optB88-vdW": 0.6, "RPBE": 0.87}, "reaction_energy_eV": {"rev-vdW-DF2": 0.05, "r²SCAN+rVV10": 0.05, "optB88-vdW": 0.1, "RPBE": 0.14, "range": "0.09 eV, of values near zero (0.05 eV without RPBE)", "signs": "agree"}, "rates": {"about": "By transition-state theory, at kT/h over the highest in free energy of the top and the two sides, with no tunnelling, diffusion or count of equivalent paths. Where two fragments meet, a constant is per site, and is to be multiplied by both coverages. The adsorbate's atoms vibrate harmonically on a rigid slab, with imaginary modes and those under 50 cm⁻¹ raised to that, which understates the entropy of what is loosely bound.", "°C": [200, 300, 400], "forward": {"rev-vdW-DF2_zero_point_change_to_the_top_eV": -0.01, "rev-vdW-DF2_prefactor_over_the_top_at_300_°C_per_s": "1.1e+12", "log10_rate_constant_per_s": {"rev-vdW-DF2": [5.4, 6.6, 7.4], "r²SCAN+rVV10": [5.0, 6.2, 7.1], "optB88-vdW": [5.7, 6.8, 7.6], "RPBE": [2.9, 4.5, 5.6], "range": [2.8, 2.3, 2.0], "range_without_RPBE": [0.7, 0.6, 0.5]}}, "backward": {"rev-vdW-DF2_zero_point_change_to_the_top_eV": -0.02, "rev-vdW-DF2_prefactor_over_the_top_at_300_°C_per_s": "1.6e+12", "log10_rate_constant_per_s": {"rev-vdW-DF2": [6.2, 7.3, 8.0], "r²SCAN+rVV10": [5.7, 6.9, 7.7], "optB88-vdW": [7.0, 7.9, 8.6], "RPBE": [4.6, 6.0, 6.9], "range": [2.4, 1.9, 1.7], "range_without_RPBE": [1.3, 1.0, 0.9]}}}, "in_rev-vdW-DF2": {"apart": {"Al(CH3CH(CH2)CH3)2*": "Al to 4 Al and 1 Ti", "TiI4*": "Ti to 4 Al and 1 Ti; I to 1 Al (×4)", "Al(CH3CH(CH2)CH3)2I*": "Al to 3 Al and 1 Ti; C to 1 Al; I to 1 Al", "TiI3*": "Ti to 4 Al and 1 Ti; I to 1 Al (×2); I to 2 Al"}, "along_the_path": {"before": {"eV_against_the_top_on_the_structures_mesh": -0.35, "parting_Ti28–I29_Å": 2.87, "forming_Al1–I29_Å": 4.46, "bonded": "Al to 2 Al and 1 Ti; Ti to 4 Al and 1 Ti; I to 1 Al (×3); I to 2 Al"}, "top": {"eV_against_the_top_on_the_structures_mesh": 0.0, "parting_Ti28–I29_Å": 3.56, "forming_Al1–I29_Å": 2.9, "bonded": "Al to 2 Al and 1 Ti; Ti to 4 Al and 1 Ti; I to 1 Al (×4)"}, "after": {"eV_against_the_top_on_the_structures_mesh": -0.25, "parting_Ti28–I29_Å": 5.09, "forming_Al1–I29_Å": 2.85, "bonded": "Al to 2 Al; Ti to 4 Al and 1 Ti; I to 1 Al (×3); I to 2 Al"}}, "at_the_top": {"bonds_to_the_slab_Å": {"Al1–Al(s)": [2.87, 3.08], "Al1–Ti(s)": [3.12], "Ti28–Ti(s)": [2.76], "Ti28–Al(s)": [2.95, 2.99, 2.99, 3.06], "I29–Al(s)": [2.91], "I30–Al(s)": [2.8], "I31–Al(s)": [2.76], "I32–Al(s)": [2.86]}, "own_bonds_Å": {"Al1–C2": 2.06, "C2–C5": 1.54, "C5–C7": 1.53, "C5–C11": 1.53, "Al1–C15": 2.02, "C15–C18": 1.54, "C18–C20": 1.53, "C18–C24": 1.53, "Al1–I29": 2.9, "Ti28–I30": 2.83, "Ti28–I31": 2.81, "Ti28–I32": 2.84}, "bader_charge_e": -1.4, "bader_charges_e": {"Al1": 1.58, "C2": -0.69, "C5": 0.09, "C7": 0.01, "C11": 0.02, "C15": -0.65, "C18": 0.08, "C20": 0.02, "C24": 0.02, "Ti28": 1.05, "I29": -0.67, "I30": -0.62, "I31": -0.62, "I32": -0.6}, "work_function_eV": {"clean": 4.31, "with_it": 4.39}, "d_band_centre_of_the_bonded_atoms_when_clean_eV": 1.23, "moment_of_the_cell_μB": 0.76, "largest_move_of_a_slab_atom_Å": 0.1, "wavenumbers_cm-1": "26i 22 26 37 48 52 55 58 62 65 69 72 76 78 86 86 88 97 100 111 125 142 149 157 172 179 213 223 229 233 253 270 314 328 365 378 413 441 501 576 595 617 785 814 895 897 932 936 939 944 991 1001 1032 1037 1139 1148 1153 1167 1189 1193 1287 1295 1298 1322 1330 1342 1346 1353 1366 1371 1427 1431 1437 1438 1446 1449 1451 1456 2763 2776 2841 2864 2887 2904 2918 2922 2930 2940 2978 2983 2991 2992 3000 3007 3009 3018", "structure_Å": "Al1 0.00 0.00 1.86; C2 -0.33 1.84 2.72; H3 -0.54 2.64 1.99; H4 -1.35 1.61 3.09; C5 0.49 2.53 3.84; H6 -0.11 3.41 4.15; C7 1.82 3.08 3.31; H8 2.49 2.27 2.98; H9 1.65 3.75 2.45; H10 2.34 3.66 4.09; C11 0.69 1.67 5.08; H12 -0.28 1.34 5.50; H13 1.22 2.23 5.86; H14 1.28 0.77 4.86; C15 -0.96 -1.51 2.80; H16 -0.38 -2.41 2.51; H17 -1.96 -1.66 2.32; C18 -1.20 -1.53 4.32; H19 -0.29 -1.15 4.83; C20 -1.44 -2.97 4.81; H21 -1.62 -3.00 5.89; H22 -2.32 -3.39 4.31; H23 -0.58 -3.62 4.59; C24 -2.39 -0.65 4.72; H25 -2.26 0.40 4.41; H26 -3.31 -1.03 4.25; H27 -2.54 -0.66 5.81; Ti28 4.20 -3.74 1.54; I29 2.68 -0.73 2.70; I30 6.35 -2.37 2.78; I31 1.84 -4.59 2.82; I32 5.32 -6.13 2.61; Ti(s) 0.04 -0.40 -1.23; Al(s) 2.46 0.42 0.04; Al(s) 0.32 2.15 -0.02; Ti(s) 4.30 -3.78 -1.21; Al(s) 6.77 -2.96 0.08; Al(s) 1.83 -4.65 0.06; Al(s) 4.05 -6.32 0.05; Al(s) 4.59 -1.25 -0.06"}}, "notes": ["Whatever has over nine atoms other than H is in a wider cell than the rest. Each energy is taken against its own cell's clean slab."], "doubts": ["Some of these results are doubtful; see the notes after them."], "notes_on_the_results": {"doubts": ["TiI4* has a moment in r²SCAN+rVV10 that differs from rev-vdW-DF2's by over 2 μB, so that energy may include the slab's own magnetism.", "The top has a moment in r²SCAN+rVV10 that differs from rev-vdW-DF2's by over 2 μB, so that energy may include the slab's own magnetism."]}, "run_times": ["a search for a fragment's poses with the learned potential PET-MAD (139 atoms): 1,130 s on 16 vCPUs (AMD EPYC).", "a search for a step's saddles with the learned potential PET-MAD (144 atoms): 5,894 s on 16 vCPUs (Intel Xeon).", "rev-vdW-DF2 search for a saddle and its ends in our DFT code, with the learned potential PET-MAD choosing the steps, 2 runs (144 atoms): 5,764 to 36,660 s each on 16 vCPUs (Intel Xeon).", "rev-vdW-DF2 relaxation of a slab in our DFT code (112 atoms): 39 s on 16 vCPUs (AMD EPYC).", "rev-vdW-DF2 single point on a slab in our DFT code, with a search for lower electronic states, 3 runs (112 to 144 atoms): 21 to 649 s each on 16 vCPUs (AMD EPYC, Intel Xeon).", "r²SCAN+rVV10 single point on a slab in our DFT code, with a search for lower electronic states, 2 runs (112 to 144 atoms): 121 to 3,096 s each on 16 vCPUs (AMD EPYC, Intel Xeon).", "optB88-vdW single point on a slab in our DFT code, with a search for lower electronic states, 2 runs (112 to 144 atoms): 41 to 190 s each on 16 vCPUs (AMD EPYC).", "RPBE single point on a slab in our DFT code, with a search for lower electronic states, 2 runs (112 to 144 atoms): 27 to 137 s each on 16 vCPUs (AMD EPYC).", "searches for saddles and their ends with a learned potential, and not DFT (144 atoms): 22 s on one shared H100.", "rev-vdW-DF2 force constants of an adsorbate by finite differences in our DFT code, 6 runs (144 atoms): 1,517 to 3,553 s each on 16 vCPUs (AMD EPYC, Intel Xeon)."]}